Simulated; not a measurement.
{"material": "amorphous Nb₀.₆Be₀.₄O₁.₆₃N₀.₁₈ on GaN", "family": "amorphous insulators on GaN and silicon carbide", "design": {"channel": "GaN", "host": "Nb", "guest": "Be", "share": 0.4, "nitrogen": 0.1}, "what": "one periodic stack of amorphous Nb₀.₆Be₀.₄O₁.₆₃N₀.₁₈ and GaN(0001), with two interfaces", "formula": "Be16Ga120Nb24H18N128O73", "method": "Quenched from the melt with the learned potential PET-MAD, and partly relaxed in r²SCAN with the channel's inner planes held. The barriers use this stack's line-up, HSE06 edges for the channel, and dielectric-dependent PBE0 edges for the vibrating glass. The channel is two mirrored halves, whose backs are capped with hydrogen and face each other across a gap.", "check_against_measurements": {"summary": "Barriers for holes were compared with 18 photoemission values from three groups, mostly of simple oxides on GaN. A change of insulator within one group's values was 0.63 eV off, against 1.03 eV for predicting no change, but among the metal oxides alone it was hardly better than predicting no change. Barriers for electrons failed the same check (1.6 eV off, no better than no change), and oxynitrides, the interface's own dipole and the other properties are unchecked.", "properties": {"barrier for holes": {"bar": "missed, with an error in a change of 0.63 eV, where 0.5 was allowed and predicting no change gives 1.03", "least_change_taken_as_resolved": "0.65 eV"}}, "failed": {"barrier for electrons": "an error in a change of 1.63 eV, against a bar of 0.50 and 1.60 for predicting no change"}}, "known_limit": "Against 12 measured cases on GaN and SiC, ten of this method's conduction edges were within about 0.8 eV, as often high as low. MgO's was about 3 eV too low, and that of an oxide of Al and Ti 1.5 eV too high. So a change in the barrier for electrons between insulators was no better than predicting none.", "caveats": ["By our own rule, a cell is partly crystallised if its cations' strongest Bragg peak is over half a perfect crystal's. Glassy ones have 0.15 to 0.4 of it, and some lie between.", "The hybrid's gaps of these glasses can miss those of real films by about 2 eV either way. Silica's is 9.9 eV against a measured 8.9 (Afanas'ev and Stesmans, 2000), and MgO's barriers on GaN are 2.3 eV for holes and 0.1 for electrons, against a measured 1.2 and 2.8 (Supardan and colleagues, 2019)."], "quench_ps": 14.1, "partly_crystallised": false, "strongest_bragg_peak_of_the_cations": 0.213, "barriers_ev": {"electrons": 0.859, "holes": 0.725}, "r2scan_gap_at_one_k_point_ev": 1.961, "largest_force_left_ev_angstrom": 0.077, "structure_from_learned_potential": {"lattice_angstrom": [[9.567, 5.524, 0.0], [-9.567, 5.524, 0.0], [0.0, 0.0, 45.768]], "sites_fractional": [["Ga", 0.9962, 0.4965, 0.6095], ["Ga", 0.1599, 0.8305, 0.6145], ["Ga", 0.9893, 0.9909, 0.6145], ["Ga", 0.162, 0.3364, 0.6138], ["Ga", 0.3404, 0.6657, 0.615], ["Ga", 0.3311, 0.166, 0.6073], ["Ga", 0.4919, 0.4897, 0.6171], ["Ga", 0.6655, 0.8309, 0.6091], ["Ga", 0.5002, 0.9973, 0.6121], ["Ga", 0.6678, 0.3312, 0.6136], ["Ga", 0.8284, 0.6589, 0.6115], ["Ga", 0.8365, 0.1638, 0.6117], ["N", 0.17, 0.6676, 0.6014], ["N", 0.3298, 0.9969, 0.6002], ["N", 0.1605, 0.1634, 0.6021], ["N", 0.3321, 0.4962, 0.5993], ["N", 0.4969, 0.8314, 0.5975], ["N", 0.4997, 0.33, 0.599], ["N", 0.6582, 0.6566, 0.6003], ["N", 0.8341, 0.9979, 0.5968], ["N", 0.667, 0.1646, 0.5998], ["N", 0.8287, 0.4952, 0.5971], ["N", 0.9958, 0.83, 0.5986], ["N", 0.9995, 0.3313, 0.5969], ["Ga", 0.1684, 0.6673, 0.5571], ["Ga", 0.3328, 0.9982, 0.556], ["Ga", 0.1639, 0.1664, 0.5565], ["Ga", 0.3338, 0.5, 0.557], ["Ga", 0.499, 0.8325, 0.5556], ["Ga", 0.5018, 0.3352, 0.556], ["Ga", 0.6649, 0.6642, 0.5567], ["Ga", 0.834, 0.0002, 0.5553], ["Ga", 0.6673, 0.1669, 0.5565], ["Ga", 0.8325, 0.4993, 0.5553], ["Ga", 0.9994, 0.8332, 0.5563], ["Ga", 0.0002, 0.3328, 0.5553], ["N", 0.0, 0.5, 0.5423], ["N", 0.1667, 0.8333, 0.5423], ["N", 0.0, 0.0, 0.5423], ["N", 0.1667, 0.3333, 0.5423], ["N", 0.3333, 0.6667, 0.5423], ["N", 0.3333, 0.1667, 0.5423], ["N", 0.5, 0.5, 0.5423], ["N", 0.6667, 0.8333, 0.5423], ["N", 0.5, 0.0, 0.5423], ["N", 0.6667, 0.3333, 0.5423], ["N", 0.8333, 0.6667, 0.5423], ["N", 0.8333, 0.1667, 0.5423], ["Ga", 0.0, 0.5, 0.4995], ["Ga", 0.1667, 0.8333, 0.4995], ["Ga", 0.0, 0.0, 0.4995], ["Ga", 0.1667, 0.3333, 0.4995], ["Ga", 0.3333, 0.6667, 0.4995], ["Ga", 0.3333, 0.1667, 0.4995], ["Ga", 0.5, 0.5, 0.4995], ["Ga", 0.6667, 0.8333, 0.4995], ["Ga", 0.5, 0.0, 0.4995], ["Ga", 0.6667, 0.3333, 0.4995], ["Ga", 0.8333, 0.6667, 0.4995], ["Ga", 0.8333, 0.1667, 0.4995], ["N", 0.1667, 0.6667, 0.4856], ["N", 0.3333, 1.0, 0.4856], ["N", 0.1667, 0.1667, 0.4856], ["N", 0.3333, 0.5, 0.4856], ["N", 0.5, 0.8333, 0.4856], ["N", 0.5, 0.3333, 0.4856], ["N", 0.6667, 0.6667, 0.4856], ["N", 0.8333, 1.0, 0.4856], ["N", 0.6667, 0.1667, 0.4856], ["N", 0.8333, 0.5, 0.4856], ["N", 0.0, 0.8333, 0.4856], ["N", 1.0, 0.3333, 0.4856], ["Ga", 0.1667, 0.6667, 0.4428], ["Ga", 0.3333, 1.0, 0.4428], ["Ga", 0.1667, 0.1667, 0.4428], ["Ga", 0.3333, 0.5, 0.4428], ["Ga", 0.5, 0.8333, 0.4428], ["Ga", 0.5, 0.3333, 0.4428], ["Ga", 0.6667, 0.6667, 0.4428], ["Ga", 0.8333, 1.0, 0.4428], ["Ga", 0.6667, 0.1667, 0.4428], ["Ga", 0.8333, 0.5, 0.4428], ["Ga", 0.0, 0.8333, 0.4428], ["Ga", 1.0, 0.3333, 0.4428], ["N", 0.0, 0.5, 0.4288], ["N", 0.1667, 0.8333, 0.4288], ["N", 0.0, 0.0, 0.4288], ["N", 0.1667, 0.3333, 0.4288], ["N", 0.3333, 0.6667, 0.4288], ["N", 0.3333, 0.1667, 0.4288], ["N", 0.5, 0.5, 0.4288], ["N", 0.6667, 0.8333, 0.4288], ["N", 0.5, 0.0, 0.4288], ["N", 0.6667, 0.3333, 0.4288], ["N", 0.8333, 0.6667, 0.4288], ["N", 0.8333, 0.1667, 0.4288], ["Ga", 0.0, 0.5, 0.3861], ["Ga", 0.1667, 0.8333, 0.3861], ["Ga", 0.0, 0.0, 0.3861], ["Ga", 0.1667, 0.3333, 0.3861], ["Ga", 0.3333, 0.6667, 0.3861], ["Ga", 0.3333, 0.1667, 0.3861], ["Ga", 0.5, 0.5, 0.3861], ["Ga", 0.6667, 0.8333, 0.3861], ["Ga", 0.5, 0.0, 0.3861], ["Ga", 0.6667, 0.3333, 0.3861], ["Ga", 0.8333, 0.6667, 0.3861], ["Ga", 0.8333, 0.1667, 0.3861], ["N", 0.1667, 0.6667, 0.3721], ["N", 0.3333, 1.0, 0.3721], ["N", 0.1667, 0.1667, 0.3721], ["N", 0.3333, 0.5, 0.3721], ["N", 0.5, 0.8333, 0.3721], ["N", 0.5, 0.3333, 0.3721], ["N", 0.6667, 0.6667, 0.3721], ["N", 0.8333, 1.0, 0.3721], ["N", 0.6667, 0.1667, 0.3721], ["N", 0.8333, 0.5, 0.3721], ["N", 0.0, 0.8333, 0.3721], ["N", 1.0, 0.3333, 0.3721], ["H", 0.3333, 1.0, 0.3498], ["H", 0.1667, 0.1667, 0.3498], ["H", 0.3333, 0.5, 0.3498], ["H", 0.5, 0.8333, 0.3498], ["H", 0.6667, 0.6667, 0.3498], ["H", 0.6667, 0.1667, 0.3498], ["H", 0.8333, 0.5, 0.3498], ["H", 0.0, 0.8333, 0.3498], ["H", 1.0, 0.3333, 0.3498], ["Ga", 0.9987, 0.4997, 0.0009], ["Ga", 0.1647, 0.8321, 0.999], ["Ga", 0.0021, 0.0072, 0.9991], ["Ga", 0.1666, 0.3369, 0.0018], ["Ga", 0.3309, 0.6692, 0.0012], ["Ga", 0.3291, 0.1638, 0.0021], ["Ga", 0.5009, 0.5044, 0.0015], ["Ga", 0.6644, 0.836, 0.9983], ["Ga", 0.4939, 0.9993, 0.9978], ["Ga", 0.6628, 0.3344, 0.9995], ["Ga", 0.835, 0.6695, 0.9992], ["Ga", 0.8318, 0.1677, 0.0011], ["N", 0.1629, 0.6668, 0.0147], ["N", 0.3291, 0.996, 0.0148], ["N", 0.1648, 0.1703, 0.0149], ["N", 0.3344, 0.5041, 0.0145], ["N", 0.4995, 0.8361, 0.0134], ["N", 0.4963, 0.3334, 0.0141], ["N", 0.6707, 0.6724, 0.014], ["N", 0.8321, 0.0019, 0.014], ["N", 0.6627, 0.1673, 0.0127], ["N", 0.8309, 0.5006, 0.0137], ["N", 0.9998, 0.8371, 0.0128], ["N", 0.9977, 0.3345, 0.0153], ["Ga", 0.1661, 0.6671, 0.0569], ["Ga", 0.3329, 0.9985, 0.0567], ["Ga", 0.1658, 0.1666, 0.0571], ["Ga", 0.3337, 0.5008, 0.057], ["Ga", 0.5009, 0.8345, 0.0561], ["Ga", 0.4997, 0.3332, 0.0568], ["Ga", 0.6683, 0.6686, 0.0565], ["Ga", 0.8332, 0.9999, 0.0563], ["Ga", 0.6656, 0.1664, 0.056], ["Ga", 0.833, 0.5002, 0.0564], ["Ga", 0.0003, 0.834, 0.0559], ["Ga", 0.9995, 0.3335, 0.0573], ["N", 0.0, 0.5, 0.0707], ["N", 0.1667, 0.8333, 0.0707], ["N", 0.0, 0.0, 0.0707], ["N", 0.1667, 0.3333, 0.0707], ["N", 0.3333, 0.6667, 0.0707], ["N", 0.3333, 0.1667, 0.0707], ["N", 0.5, 0.5, 0.0707], ["N", 0.6667, 0.8333, 0.0707], ["N", 0.5, 0.0, 0.0707], ["N", 0.6667, 0.3333, 0.0707], ["N", 0.8333, 0.6667, 0.0707], ["N", 0.8333, 0.1667, 0.0707], ["Ga", 0.0, 0.5, 0.1135], ["Ga", 0.1667, 0.8333, 0.1135], ["Ga", 0.0, 0.0, 0.1135], ["Ga", 0.1667, 0.3333, 0.1135], ["Ga", 0.3333, 0.6667, 0.1135], ["Ga", 0.3333, 0.1667, 0.1135], ["Ga", 0.5, 0.5, 0.1135], ["Ga", 0.6667, 0.8333, 0.1135], ["Ga", 0.5, 0.0, 0.1135], ["Ga", 0.6667, 0.3333, 0.1135], ["Ga", 0.8333, 0.6667, 0.1135], ["Ga", 0.8333, 0.1667, 0.1135], ["N", 0.1667, 0.6667, 0.1275], ["N", 0.3333, 1.0, 0.1275], ["N", 0.1667, 0.1667, 0.1275], ["N", 0.3333, 0.5, 0.1275], ["N", 0.5, 0.8333, 0.1275], ["N", 0.5, 0.3333, 0.1275], ["N", 0.6667, 0.6667, 0.1275], ["N", 0.8333, 1.0, 0.1275], ["N", 0.6667, 0.1667, 0.1275], ["N", 0.8333, 0.5, 0.1275], ["N", 0.0, 0.8333, 0.1275], ["N", 1.0, 0.3333, 0.1275], ["Ga", 0.1667, 0.6667, 0.1702], ["Ga", 0.3333, 1.0, 0.1702], ["Ga", 0.1667, 0.1667, 0.1702], ["Ga", 0.3333, 0.5, 0.1702], ["Ga", 0.5, 0.8333, 0.1702], ["Ga", 0.5, 0.3333, 0.1702], ["Ga", 0.6667, 0.6667, 0.1702], ["Ga", 0.8333, 1.0, 0.1702], ["Ga", 0.6667, 0.1667, 0.1702], ["Ga", 0.8333, 0.5, 0.1702], ["Ga", 0.0, 0.8333, 0.1702], ["Ga", 1.0, 0.3333, 0.1702], ["N", 0.0, 0.5, 0.1842], ["N", 0.1667, 0.8333, 0.1842], ["N", 0.0, 0.0, 0.1842], ["N", 0.1667, 0.3333, 0.1842], ["N", 0.3333, 0.6667, 0.1842], ["N", 0.3333, 0.1667, 0.1842], ["N", 0.5, 0.5, 0.1842], ["N", 0.6667, 0.8333, 0.1842], ["N", 0.5, 0.0, 0.1842], ["N", 0.6667, 0.3333, 0.1842], ["N", 0.8333, 0.6667, 0.1842], ["N", 0.8333, 0.1667, 0.1842], ["Ga", 0.0, 0.5, 0.227], ["Ga", 0.1667, 0.8333, 0.227], ["Ga", 0.0, 0.0, 0.227], ["Ga", 0.1667, 0.3333, 0.227], ["Ga", 0.3333, 0.6667, 0.227], ["Ga", 0.3333, 0.1667, 0.227], ["Ga", 0.5, 0.5, 0.227], ["Ga", 0.6667, 0.8333, 0.227], ["Ga", 0.5, 0.0, 0.227], ["Ga", 0.6667, 0.3333, 0.227], ["Ga", 0.8333, 0.6667, 0.227], ["Ga", 0.8333, 0.1667, 0.227], ["N", 0.1667, 0.6667, 0.241], ["N", 0.3333, 1.0, 0.241], ["N", 0.1667, 0.1667, 0.241], ["N", 0.3333, 0.5, 0.241], ["N", 0.5, 0.8333, 0.241], ["N", 0.5, 0.3333, 0.241], ["N", 0.6667, 0.6667, 0.241], ["N", 0.8333, 1.0, 0.241], ["N", 0.6667, 0.1667, 0.241], ["N", 0.8333, 0.5, 0.241], ["N", 0.0, 0.8333, 0.241], ["N", 1.0, 0.3333, 0.241], ["H", 0.3333, 1.0, 0.2633], ["H", 0.1667, 0.1667, 0.2633], ["H", 0.3333, 0.5, 0.2633], ["H", 0.5, 0.8333, 0.2633], ["H", 0.6667, 0.6667, 0.2633], ["H", 0.6667, 0.1667, 0.2633], ["H", 0.8333, 0.5, 0.2633], ["H", 0.0, 0.8333, 0.2633], ["H", 1.0, 0.3333, 0.2633], ["Nb", 0.3322, 0.4915, 0.6753], ["N", 0.4491, 0.4155, 0.8168], ["O", 0.1568, 0.3617, 0.9624], ["O", 0.7999, 0.8767, 0.7509], ["Nb", 0.5391, 0.8633, 0.6731], ["O", 0.2051, 0.3266, 0.8563], ["O", 0.1302, 0.5525, 0.8027], ["O", 0.8531, 0.2034, 0.9606], ["O", 0.8481, 0.6482, 0.9573], ["O", 0.3026, 0.8621, 0.9099], ["O", 0.2177, 0.1232, 0.7307], ["Be", 0.8008, 0.0756, 0.7211], ["N", 0.2321, 0.8519, 0.811], ["N", 0.5365, 0.9659, 0.8022], ["Nb", 0.6627, 0.514, 0.9387], ["O", 0.3771, 0.7339, 0.8422], ["Be", 0.9167, 0.9539, 0.7286], ["O", 0.149, 0.3778, 0.6535], ["Nb", 0.8409, 0.4635, 0.6795], ["O", 0.684, 0.8592, 0.9587], ["O", 0.0027, 0.8998, 0.7122], ["O", 0.1251, 0.8466, 0.6539], ["O", 0.6405, 0.8821, 0.8658], ["Be", 0.3539, 0.4141, 0.8452], ["O", 0.7824, 0.9274, 0.8142], ["Be", 0.0198, 0.0526, 0.9242], ["O", 0.6178, 0.2728, 0.7485], ["O", 0.8431, 0.6378, 0.6511], ["O", 0.3008, 0.5116, 0.7729], ["O", 0.4537, 0.2178, 0.6965], ["Nb", 0.2725, 0.7521, 0.7261], ["O", 0.9876, 0.3819, 0.8448], ["Be", 0.2231, 0.6024, 0.7738], ["O", 0.0511, 0.9964, 0.8249], ["Nb", 0.1971, 0.6932, 0.8321], ["Nb", 0.0339, 0.2702, 0.8739], ["O", 0.9514, 0.6336, 0.6976], ["O", 0.4667, 0.5774, 0.709], ["O", 0.6561, 0.6018, 0.7596], ["Nb", 0.9076, 0.4962, 0.8824], ["O", 0.1411, 0.8038, 0.9577], ["O", 0.9425, 0.9503, 0.6548], ["O", 0.4567, 0.8361, 0.7106], ["Be", 0.5323, 0.0674, 0.9303], ["O", 0.7923, 0.2662, 0.7966], ["O", 0.8839, 0.1656, 0.6504], ["Nb", 0.4333, 0.5466, 0.9046], ["N", 0.9356, 0.3579, 0.8997], ["O", 0.0895, 0.9175, 0.7654], ["O", 0.4126, 0.0412, 0.7612], ["Nb", 0.4247, 0.2008, 0.7356], ["O", 0.2162, 0.587, 0.7001], ["Be", 0.9776, 0.3219, 0.6624], ["O", 0.0484, 0.2092, 0.9142], ["O", 0.9806, 0.0106, 0.9596], ["Nb", 0.6538, 0.8796, 0.9067], ["O", 0.6623, 0.3429, 0.6539], ["Nb", 0.9785, 0.3331, 0.8029], ["Nb", 0.2649, 0.9963, 0.9343], ["Be", 0.1395, 0.9547, 0.732], ["O", 0.6315, 0.0276, 0.9148], ["O", 0.7693, 0.501, 0.9052], ["O", 0.6288, 0.6647, 0.912], ["O", 0.1356, 0.0142, 0.9135], ["Nb", 0.5729, 0.3452, 0.8354], ["O", 0.4603, 0.0053, 0.9593], ["Nb", 0.2497, 0.6889, 0.9255], ["O", 0.0025, 0.5044, 0.9596], ["O", 0.2168, 0.8758, 0.7185], ["O", 0.5495, 0.2204, 0.8083], ["O", 0.9501, 0.4454, 0.6477], ["Be", 0.8236, 0.0086, 0.664], ["O", 0.4596, 0.2541, 0.866], ["Be", 0.4564, 0.258, 0.8994], ["O", 0.4899, 0.9742, 0.6525], ["Nb", 0.6371, 0.5935, 0.7173], ["O", 0.8729, 0.7235, 0.8023], ["O", 0.9217, 0.1012, 0.859], ["O", 0.6653, 0.4577, 0.6989], ["O", 0.6513, 0.3657, 0.9596], ["O", 0.7169, 0.0895, 0.7471], ["Be", 0.832, 0.9267, 0.9485], ["O", 0.6881, 0.8786, 0.6476], ["Be", 0.9393, 0.0491, 0.8276], ["O", 0.7566, 0.7384, 0.6957], ["Be", 0.1245, 0.1881, 0.7216], ["N", 0.4426, 0.4226, 0.6571], ["O", 0.8475, 0.9455, 0.9146], ["Nb", 0.6276, 0.1404, 0.7736], ["N", 0.9135, 0.353, 0.6981], ["Nb", 0.4563, 0.5018, 0.7809], ["O", 0.0515, 0.6536, 0.8572], ["O", 0.5364, 0.5389, 0.9623], ["Be", 0.3737, 0.9102, 0.7847], ["Be", 0.9958, 0.6482, 0.9463], ["O", 0.3302, 0.7686, 0.7666], ["O", 0.0156, 0.3389, 0.7605], ["Nb", 0.0659, 0.8703, 0.8031], ["Nb", 0.5683, 0.8485, 0.8254], ["O", 0.4446, 0.5395, 0.8657], ["O", 0.4709, 0.393, 0.9141], ["N", 0.4041, 0.6728, 0.655], ["N", 0.5598, 0.7031, 0.7979], ["O", 0.0452, 0.6326, 0.9136], ["Nb", 0.9666, 0.8037, 0.6757], ["O", 0.1903, 0.3443, 0.71], ["O", 0.4493, 0.7357, 0.9114], ["O", 0.2325, 0.5117, 0.9099], ["O", 0.999, 0.1851, 0.8069], ["O", 0.2801, 0.1157, 0.9641], ["Nb", 0.0038, 0.3332, 0.9403], ["Nb", 0.7522, 0.7857, 0.786], ["O", 0.4467, 0.1343, 0.9162], ["O", 0.1173, 0.5867, 0.747], ["O", 0.9605, 0.1071, 0.7225], ["O", 0.436, 0.3675, 0.7495], ["Nb", 0.0721, 0.4188, 0.7234], ["Be", 0.5398, 0.3463, 0.674], ["O", 0.3125, 0.6852, 0.9619], ["O", 0.7289, 0.9904, 0.6929], ["O", 0.759, 0.4381, 0.8498]]}, "structure_after_r2scan": {"lattice_angstrom": [[9.567, 5.524, 0.0], [-9.567, 5.524, 0.0], [0.0, 0.0, 45.768]], "sites_fractional": [["Ga", 0.9994, 0.4984, 0.6096], ["Ga", 0.1637, 0.8325, 0.6145], ["Ga", 0.993, 0.9929, 0.6148], ["Ga", 0.1655, 0.3391, 0.6142], ["Ga", 0.3446, 0.6684, 0.6155], ["Ga", 0.334, 0.1675, 0.6079], ["Ga", 0.4965, 0.4913, 0.6175], ["Ga", 0.6688, 0.8329, 0.6097], ["Ga", 0.5044, 0.9999, 0.6124], ["Ga", 0.672, 0.3337, 0.6138], ["Ga", 0.8329, 0.662, 0.6121], ["Ga", 0.8407, 0.166, 0.6121], ["N", 0.173, 0.6694, 0.6012], ["N", 0.3336, 0.9988, 0.6002], ["N", 0.1639, 0.1657, 0.6019], ["N", 0.3363, 0.4984, 0.5997], ["N", 0.5009, 0.8341, 0.5977], ["N", 0.5029, 0.3313, 0.5992], ["N", 0.6624, 0.6591, 0.6004], ["N", 0.8374, 0.9997, 0.597], ["N", 0.6711, 0.1669, 0.5998], ["N", 0.8322, 0.498, 0.5972], ["N", 0.9997, 0.8324, 0.5987], ["N", 0.003, 0.3335, 0.5969], ["Ga", 0.1689, 0.6676, 0.5573], ["Ga", 0.3333, 0.9985, 0.5562], ["Ga", 0.1641, 0.1667, 0.5568], ["Ga", 0.3342, 0.5002, 0.5573], ["Ga", 0.4994, 0.8328, 0.5559], ["Ga", 0.5022, 0.3354, 0.5563], ["Ga", 0.6654, 0.6645, 0.557], ["Ga", 0.8343, 0.0005, 0.5555], ["Ga", 0.6679, 0.1672, 0.5568], ["Ga", 0.8328, 0.4998, 0.5555], ["Ga", 0.9997, 0.8334, 0.5565], ["Ga", 0.0005, 0.3329, 0.5555], ["N", 0.0, 0.5, 0.5423], ["N", 0.1667, 0.8333, 0.5423], ["N", 0.0, 0.0, 0.5423], ["N", 0.1667, 0.3333, 0.5423], ["N", 0.3333, 0.6667, 0.5423], ["N", 0.3333, 0.1667, 0.5423], ["N", 0.5, 0.5, 0.5423], ["N", 0.6667, 0.8333, 0.5423], ["N", 0.5, 0.0, 0.5423], ["N", 0.6667, 0.3333, 0.5423], ["N", 0.8333, 0.6667, 0.5423], ["N", 0.8333, 0.1667, 0.5423], ["Ga", 0.0, 0.5, 0.4995], ["Ga", 0.1667, 0.8333, 0.4995], ["Ga", 0.0, 0.0, 0.4995], ["Ga", 0.1667, 0.3333, 0.4995], ["Ga", 0.3333, 0.6667, 0.4995], ["Ga", 0.3333, 0.1667, 0.4995], ["Ga", 0.5, 0.5, 0.4995], ["Ga", 0.6667, 0.8333, 0.4995], ["Ga", 0.5, 0.0, 0.4995], ["Ga", 0.6667, 0.3333, 0.4995], ["Ga", 0.8333, 0.6667, 0.4995], ["Ga", 0.8333, 0.1667, 0.4995], ["N", 0.1667, 0.6667, 0.4856], ["N", 0.3333, 1.0, 0.4856], ["N", 0.1667, 0.1667, 0.4856], ["N", 0.3333, 0.5, 0.4856], ["N", 0.5, 0.8333, 0.4856], ["N", 0.5, 0.3333, 0.4856], ["N", 0.6667, 0.6667, 0.4856], ["N", 0.8333, 1.0, 0.4856], ["N", 0.6667, 0.1667, 0.4856], ["N", 0.8333, 0.5, 0.4856], ["N", 0.0, 0.8333, 0.4856], ["N", 1.0, 0.3333, 0.4856], ["Ga", 0.1667, 0.6667, 0.4428], ["Ga", 0.3333, 1.0, 0.4428], ["Ga", 0.1667, 0.1667, 0.4428], ["Ga", 0.3333, 0.5, 0.4428], ["Ga", 0.5, 0.8333, 0.4428], ["Ga", 0.5, 0.3333, 0.4428], ["Ga", 0.6667, 0.6667, 0.4428], ["Ga", 0.8333, 1.0, 0.4428], ["Ga", 0.6667, 0.1667, 0.4428], ["Ga", 0.8333, 0.5, 0.4428], ["Ga", 0.0, 0.8333, 0.4428], ["Ga", 1.0, 0.3333, 0.4428], ["N", 0.0, 0.5, 0.4288], ["N", 0.1667, 0.8333, 0.4288], ["N", 0.0, 0.0, 0.4288], ["N", 0.1667, 0.3333, 0.4288], ["N", 0.3333, 0.6667, 0.4288], ["N", 0.3333, 0.1667, 0.4288], ["N", 0.5, 0.5, 0.4288], ["N", 0.6667, 0.8333, 0.4288], ["N", 0.5, 0.0, 0.4288], ["N", 0.6667, 0.3333, 0.4288], ["N", 0.8333, 0.6667, 0.4288], ["N", 0.8333, 0.1667, 0.4288], ["Ga", 0.0, 0.5, 0.3861], ["Ga", 0.1667, 0.8333, 0.3861], ["Ga", 0.0, 0.0, 0.3861], ["Ga", 0.1667, 0.3333, 0.3861], ["Ga", 0.3333, 0.6667, 0.3861], ["Ga", 0.3333, 0.1667, 0.3861], ["Ga", 0.5, 0.5, 0.3861], ["Ga", 0.6667, 0.8333, 0.3861], ["Ga", 0.5, 0.0, 0.3861], ["Ga", 0.6667, 0.3333, 0.3861], ["Ga", 0.8333, 0.6667, 0.3861], ["Ga", 0.8333, 0.1667, 0.3861], ["N", 0.1667, 0.6667, 0.3721], ["N", 0.3333, 1.0, 0.3721], ["N", 0.1667, 0.1667, 0.3721], ["N", 0.3333, 0.5, 0.3721], ["N", 0.5, 0.8333, 0.3721], ["N", 0.5, 0.3333, 0.3721], ["N", 0.6667, 0.6667, 0.3721], ["N", 0.8333, 1.0, 0.3721], ["N", 0.6667, 0.1667, 0.3721], ["N", 0.8333, 0.5, 0.3721], ["N", 0.0, 0.8333, 0.3721], ["N", 1.0, 0.3333, 0.3721], ["H", 0.3333, 1.0, 0.3498], ["H", 0.1667, 0.1667, 0.3498], ["H", 0.3333, 0.5, 0.3498], ["H", 0.5, 0.8333, 0.3498], ["H", 0.6667, 0.6667, 0.3498], ["H", 0.6667, 0.1667, 0.3498], ["H", 0.8333, 0.5, 0.3498], ["H", 0.0, 0.8333, 0.3498], ["H", 1.0, 0.3333, 0.3498], ["Ga", 0.9986, 0.4991, 0.0012], ["Ga", 0.1655, 0.8321, 0.9992], ["Ga", 0.0026, 0.0062, 0.9993], ["Ga", 0.167, 0.3371, 0.0016], ["Ga", 0.3318, 0.6691, 0.0008], ["Ga", 0.3299, 0.1634, 0.0018], ["Ga", 0.5027, 0.5041, 0.0013], ["Ga", 0.6662, 0.8358, 0.9982], ["Ga", 0.4948, 0.9997, 0.9979], ["Ga", 0.6642, 0.3347, 0.9994], ["Ga", 0.8363, 0.6689, 0.9993], ["Ga", 0.8322, 0.1672, 0.0015], ["N", 0.1642, 0.6666, 0.0145], ["N", 0.3298, 0.9961, 0.0148], ["N", 0.166, 0.1705, 0.0146], ["N", 0.3358, 0.5041, 0.0141], ["N", 0.5005, 0.8356, 0.013], ["N", 0.4973, 0.3328, 0.0139], ["N", 0.6719, 0.6721, 0.0139], ["N", 0.8329, 0.0016, 0.0141], ["N", 0.6634, 0.1674, 0.0128], ["N", 0.8315, 0.5004, 0.014], ["N", 0.0006, 0.8365, 0.013], ["N", 0.9983, 0.3341, 0.0154], ["Ga", 0.1664, 0.6671, 0.0568], ["Ga", 0.3329, 0.9986, 0.0567], ["Ga", 0.166, 0.1667, 0.0569], ["Ga", 0.3338, 0.5008, 0.0568], ["Ga", 0.5009, 0.8344, 0.0559], ["Ga", 0.4997, 0.3331, 0.0567], ["Ga", 0.6684, 0.6685, 0.0564], ["Ga", 0.8332, 0.9997, 0.0564], ["Ga", 0.6656, 0.1665, 0.056], ["Ga", 0.8329, 0.5002, 0.0565], ["Ga", 0.0002, 0.8338, 0.056], ["Ga", 0.9996, 0.3335, 0.0573], ["N", 0.0, 0.5, 0.0707], ["N", 0.1667, 0.8333, 0.0707], ["N", 0.0, 0.0, 0.0707], ["N", 0.1667, 0.3333, 0.0707], ["N", 0.3333, 0.6667, 0.0707], ["N", 0.3333, 0.1667, 0.0707], ["N", 0.5, 0.5, 0.0707], ["N", 0.6667, 0.8333, 0.0707], ["N", 0.5, 0.0, 0.0707], ["N", 0.6667, 0.3333, 0.0707], ["N", 0.8333, 0.6667, 0.0707], ["N", 0.8333, 0.1667, 0.0707], ["Ga", 0.0, 0.5, 0.1135], ["Ga", 0.1667, 0.8333, 0.1135], ["Ga", 0.0, 0.0, 0.1135], ["Ga", 0.1667, 0.3333, 0.1135], ["Ga", 0.3333, 0.6667, 0.1135], ["Ga", 0.3333, 0.1667, 0.1135], ["Ga", 0.5, 0.5, 0.1135], ["Ga", 0.6667, 0.8333, 0.1135], ["Ga", 0.5, 0.0, 0.1135], ["Ga", 0.6667, 0.3333, 0.1135], ["Ga", 0.8333, 0.6667, 0.1135], ["Ga", 0.8333, 0.1667, 0.1135], ["N", 0.1667, 0.6667, 0.1275], ["N", 0.3333, 1.0, 0.1275], ["N", 0.1667, 0.1667, 0.1275], ["N", 0.3333, 0.5, 0.1275], ["N", 0.5, 0.8333, 0.1275], ["N", 0.5, 0.3333, 0.1275], ["N", 0.6667, 0.6667, 0.1275], ["N", 0.8333, 1.0, 0.1275], ["N", 0.6667, 0.1667, 0.1275], ["N", 0.8333, 0.5, 0.1275], ["N", 0.0, 0.8333, 0.1275], ["N", 1.0, 0.3333, 0.1275], ["Ga", 0.1667, 0.6667, 0.1702], ["Ga", 0.3333, 1.0, 0.1702], ["Ga", 0.1667, 0.1667, 0.1702], ["Ga", 0.3333, 0.5, 0.1702], ["Ga", 0.5, 0.8333, 0.1702], ["Ga", 0.5, 0.3333, 0.1702], ["Ga", 0.6667, 0.6667, 0.1702], ["Ga", 0.8333, 1.0, 0.1702], ["Ga", 0.6667, 0.1667, 0.1702], ["Ga", 0.8333, 0.5, 0.1702], ["Ga", 0.0, 0.8333, 0.1702], ["Ga", 1.0, 0.3333, 0.1702], ["N", 0.0, 0.5, 0.1842], ["N", 0.1667, 0.8333, 0.1842], ["N", 0.0, 0.0, 0.1842], ["N", 0.1667, 0.3333, 0.1842], ["N", 0.3333, 0.6667, 0.1842], ["N", 0.3333, 0.1667, 0.1842], ["N", 0.5, 0.5, 0.1842], ["N", 0.6667, 0.8333, 0.1842], ["N", 0.5, 0.0, 0.1842], ["N", 0.6667, 0.3333, 0.1842], ["N", 0.8333, 0.6667, 0.1842], ["N", 0.8333, 0.1667, 0.1842], ["Ga", 0.0, 0.5, 0.227], ["Ga", 0.1667, 0.8333, 0.227], ["Ga", 0.0, 0.0, 0.227], ["Ga", 0.1667, 0.3333, 0.227], ["Ga", 0.3333, 0.6667, 0.227], ["Ga", 0.3333, 0.1667, 0.227], ["Ga", 0.5, 0.5, 0.227], ["Ga", 0.6667, 0.8333, 0.227], ["Ga", 0.5, 0.0, 0.227], ["Ga", 0.6667, 0.3333, 0.227], ["Ga", 0.8333, 0.6667, 0.227], ["Ga", 0.8333, 0.1667, 0.227], ["N", 0.1667, 0.6667, 0.241], ["N", 0.3333, 1.0, 0.241], ["N", 0.1667, 0.1667, 0.241], ["N", 0.3333, 0.5, 0.241], ["N", 0.5, 0.8333, 0.241], ["N", 0.5, 0.3333, 0.241], ["N", 0.6667, 0.6667, 0.241], ["N", 0.8333, 1.0, 0.241], ["N", 0.6667, 0.1667, 0.241], ["N", 0.8333, 0.5, 0.241], ["N", 0.0, 0.8333, 0.241], ["N", 1.0, 0.3333, 0.241], ["H", 0.3333, 1.0, 0.2633], ["H", 0.1667, 0.1667, 0.2633], ["H", 0.3333, 0.5, 0.2633], ["H", 0.5, 0.8333, 0.2633], ["H", 0.6667, 0.6667, 0.2633], ["H", 0.6667, 0.1667, 0.2633], ["H", 0.8333, 0.5, 0.2633], ["H", 0.0, 0.8333, 0.2633], ["H", 1.0, 0.3333, 0.2633], ["Nb", 0.3437, 0.4997, 0.6757], ["N", 0.4621, 0.417, 0.8149], ["O", 0.1548, 0.3619, 0.9623], ["O", 0.8215, 0.8954, 0.7511], ["Nb", 0.5511, 0.8724, 0.6737], ["O", 0.2303, 0.3297, 0.8587], ["O", 0.1464, 0.5591, 0.802], ["O", 0.8503, 0.1961, 0.9609], ["O", 0.8531, 0.6477, 0.9575], ["O", 0.3132, 0.8636, 0.9104], ["O", 0.2378, 0.1385, 0.7303], ["Be", 0.8171, 0.086, 0.721], ["N", 0.2467, 0.8564, 0.811], ["N", 0.5521, 0.9708, 0.8012], ["Nb", 0.6709, 0.514, 0.9386], ["O", 0.3919, 0.7396, 0.8412], ["Be", 0.9353, 0.969, 0.7285], ["O", 0.1581, 0.3836, 0.6536], ["Nb", 0.8532, 0.4711, 0.6798], ["O", 0.6889, 0.8557, 0.9585], ["O", 0.0205, 0.9141, 0.7121], ["O", 0.138, 0.8527, 0.654], ["O", 0.6553, 0.8875, 0.8655], ["Be", 0.3721, 0.4175, 0.8443], ["O", 0.8019, 0.939, 0.8141], ["Be", 0.0251, 0.0531, 0.9244], ["O", 0.635, 0.2836, 0.75], ["O", 0.8539, 0.6472, 0.6514], ["O", 0.3178, 0.5207, 0.7721], ["O", 0.4726, 0.2204, 0.6966], ["Nb", 0.2847, 0.7609, 0.7262], ["O", 0.0204, 0.3971, 0.8453], ["Be", 0.2387, 0.6101, 0.7733], ["O", 0.0683, 0.0038, 0.827], ["Nb", 0.21, 0.6967, 0.8322], ["Nb", 0.057, 0.2804, 0.8752], ["O", 0.9665, 0.6426, 0.6977], ["O", 0.4806, 0.5938, 0.7081], ["O", 0.6739, 0.6184, 0.7585], ["Nb", 0.9201, 0.5007, 0.8822], ["O", 0.1425, 0.8052, 0.9581], ["O", 0.9535, 0.9565, 0.6551], ["O", 0.4694, 0.849, 0.7107], ["Be", 0.532, 0.0607, 0.9301], ["O", 0.8105, 0.2658, 0.7984], ["O", 0.8937, 0.17, 0.6504], ["Nb", 0.4433, 0.544, 0.9016], ["N", 0.9432, 0.3589, 0.8996], ["O", 0.109, 0.9414, 0.766], ["O", 0.4292, 0.0498, 0.7614], ["Nb", 0.4457, 0.2104, 0.7359], ["O", 0.2281, 0.596, 0.7003], ["Be", 0.9875, 0.3277, 0.6624], ["O", 0.053, 0.2099, 0.9151], ["O", 0.9844, 0.0094, 0.9597], ["Nb", 0.662, 0.8794, 0.9064], ["O", 0.6727, 0.3483, 0.6537], ["Nb", 0.9989, 0.3413, 0.8038], ["Nb", 0.2665, 0.9939, 0.9343], ["Be", 0.1577, 0.9701, 0.7324], ["O", 0.6348, 0.0234, 0.9154], ["O", 0.782, 0.5036, 0.9051], ["O", 0.6359, 0.6639, 0.9117], ["O", 0.138, 0.0119, 0.9133], ["Nb", 0.5896, 0.3518, 0.8348], ["O", 0.4613, 0.0023, 0.9595], ["Nb", 0.2624, 0.6875, 0.9238], ["O", 0.9972, 0.4989, 0.9602], ["O", 0.2286, 0.885, 0.7191], ["O", 0.5663, 0.2251, 0.8084], ["O", 0.9579, 0.4483, 0.6478], ["Be", 0.8347, 0.0127, 0.6641], ["O", 0.4773, 0.2605, 0.8654], ["Be", 0.4652, 0.2564, 0.8988], ["O", 0.5043, 0.984, 0.6528], ["Nb", 0.6453, 0.5962, 0.7171], ["O", 0.8943, 0.7373, 0.8013], ["O", 0.9411, 0.1141, 0.8594], ["O", 0.68, 0.4625, 0.6989], ["O", 0.6584, 0.3648, 0.9593], ["O", 0.7347, 0.1014, 0.7467], ["Be", 0.837, 0.9248, 0.9484], ["O", 0.6972, 0.8804, 0.648], ["Be", 0.9597, 0.0606, 0.8283], ["O", 0.7735, 0.7433, 0.6973], ["Be", 0.1443, 0.2011, 0.7209], ["N", 0.4558, 0.4302, 0.6581], ["O", 0.8548, 0.9454, 0.9145], ["Nb", 0.6452, 0.1463, 0.7745], ["N", 0.9262, 0.3619, 0.6983], ["Nb", 0.4743, 0.5121, 0.7801], ["O", 0.0668, 0.6615, 0.8578], ["O", 0.5446, 0.5351, 0.9623], ["Be", 0.3897, 0.9174, 0.7846], ["Be", 0.0051, 0.6483, 0.9467], ["O", 0.3444, 0.7756, 0.7661], ["O", 0.0304, 0.3459, 0.7605], ["Nb", 0.0869, 0.8853, 0.8033], ["Nb", 0.5835, 0.8531, 0.8253], ["O", 0.4704, 0.549, 0.8628], ["O", 0.478, 0.3923, 0.9129], ["N", 0.411, 0.6806, 0.6551], ["N", 0.5798, 0.7096, 0.7986], ["O", 0.0594, 0.632, 0.9142], ["Nb", 0.9811, 0.8108, 0.6765], ["O", 0.2093, 0.3579, 0.71], ["O", 0.4577, 0.7331, 0.9101], ["O", 0.2445, 0.5112, 0.9062], ["O", 0.0278, 0.1984, 0.8074], ["O", 0.2839, 0.1155, 0.9637], ["Nb", 0.9987, 0.3296, 0.9409], ["Nb", 0.7741, 0.8005, 0.7857], ["O", 0.4505, 0.1322, 0.9159], ["O", 0.1297, 0.594, 0.7471], ["O", 0.9794, 0.1221, 0.7215], ["O", 0.4633, 0.3862, 0.7468], ["Nb", 0.0856, 0.4264, 0.724], ["Be", 0.5548, 0.3508, 0.6745], ["O", 0.311, 0.6759, 0.961], ["O", 0.7425, 0.9965, 0.6932], ["O", 0.7756, 0.4434, 0.8489]]}, "definitions": "The barrier for holes is the channel's valence edge less the insulator's, and that for electrons is the insulator's conduction edge less the channel's. By our own rule, the glass's valence edge passes over one filled level for every 20 anions, which in oxides usually puts it 0.2 to 0.7 eV under the highest, and with nitrogen can put it further. Its conduction edge passes over up to as many empty levels that are spread over fewer than ten atoms.", "run_times": ["r²SCAN and HSE06 on the channel's crystal (4 atoms): 11 s on 16 vCPUs (Intel Xeon).", "melt, quench and vibrations of the glass with PET-MAD, 6 runs (112 atoms): 2,159 to 2,585 s each on 4 vCPUs (AMD EPYC).", "r²SCAN relaxation of the glass in the DFT code, 6 runs (112 atoms): 239 to 349 s each on 16 vCPUs (Intel Xeon).", "levels of the glass in the DFT code, once with HSE06 and twice with dielectric-dependent PBE0, 6 runs (112 atoms): 391 to 538 s each on 16 vCPUs (Intel Xeon).", "melt and quench of the insulator on the channel with PET-MAD, 10 runs (289 atoms): 562 to 2,590 s each on 16 vCPUs (AMD EPYC, Intel Xeon).", "r²SCAN relaxation of the stack in the DFT code, 10 runs (379 atoms): 465 to 917 s each on 16 vCPUs (Intel Xeon)."]}